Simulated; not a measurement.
{"formula": "RbGa2P5O16", "space_group": "Pc", "property": "orbital make-up of the electronic states", "method": {"name": "r²SCAN, with Löwdin's projections of the states", "program": "our DFT code", "known_error": "In our tests on 61 crystals, our DFT code and VASP agreed within 0.05 eV on a centre and 1 point on a share nine times in ten, but another choice of orbitals often changes a share by 10 to 60% of itself, and typically moves a centre by 0.1 eV, or by 0.3 for an early metal's d and 0.7 for a metal's p."}, "notes": ["Our DFT code projects the states on free atoms' orbitals, made orthogonal by Löwdin's method, and our own script averages over energy, so counts and shares are approximate.", "A shell's centre is the mean energy of the middle 80% of its filled states, over all its element's atoms, and its marks are the means around their 10% and 90% points. Its count includes its share of the bonds, so a formally empty shell has one too.", "What a shell has below the lowest energy that is counted, as in the 2s bands of N, O and F, is left out, so its count can be short.", "Energies are from the valence-band top, and states are counted down to −12 eV, or −17 for Rb 4p and Ga 4s. A shell may have gaps between its marks, so its centre is a mean and needn't be a level. Weight in a distant band can pull a mark far out, and the centre too.", "The shares of the highest filled and the lowest empty state are means over any states that are degenerate with them. Those within 0.3 eV can differ, since a flatter band nearby can outweigh that state.", "These states are calculated without spin–orbit coupling, which would split Rb 4p.", "The remaining notes are on the crystal's structure and ground state.", "The gap in r²SCAN is typically 20 to 30% too narrow, by our tests."], "caution": "Some of these results are doubtful; see the notes after them.", "values": {"filled_shells": {"Rb 4p": {"electrons_per_atom": 6.0, "centre_eV": -8.25, "lower_mark_eV": -8.3, "upper_mark_eV": -8.2}, "Ga 4s": {"electrons_per_atom": 0.5, "centre_eV": -7.54, "lower_mark_eV": -9.2, "upper_mark_eV": -4.1}, "Ga 4p": {"electrons_per_atom": 0.8, "centre_eV": -5.34, "lower_mark_eV": -7.4, "upper_mark_eV": -2.4}, "P 3p": {"electrons_per_atom": 1.1, "centre_eV": -5.69, "lower_mark_eV": -9.5, "upper_mark_eV": -2.2}, "O 2p": {"electrons_per_atom": 5.0, "centre_eV": -3.01, "lower_mark_eV": -7.3, "upper_mark_eV": -0.8}}, "shares_within_0.3_eV_of_the_valence_band_top_percent": {"O 2p": 98, "the rest": 1}, "shares_within_0.3_eV_of_the_conduction_band_bottom_percent": {"Ga 4s": 25, "O 2p": 6, "P 3p": 2, "Ga 4p": 1, "the rest": 66}, "shares_of_the_highest_filled_state_percent": {"O 2p": 99, "the rest": 1}, "shares_of_the_lowest_empty_state_percent": {"Ga 4s": 24, "O 2p": 5, "P 3p": 1, "the rest": 70}}, "structure": {"cell": {"a": 7.41, "b": 9.221, "c": 10.209, "beta": 112.09}, "sites": [["Rb", "2a", 0.0032, 0.2033, 0.0069], ["Ga", "2a", 0.0625, 0.3687, 0.6021], ["Ga", "2a", 0.6218, 0.1384, 0.2094], ["P", "2a", 0.3755, 0.137, 0.6115], ["P", "2a", 0.4241, 0.2944, 0.8686], ["P", "2a", 0.477, 0.4565, 0.2284], ["P", "2a", 0.7136, 0.126, 0.5397], ["P", "2a", 0.8771, 0.4156, 0.2693], ["O", "2a", 0.1745, 0.1976, 0.5464], ["O", "2a", 0.2058, 0.2953, 0.8058], ["O", "2a", 0.3058, 0.4788, 0.6134], ["O", "2a", 0.3817, 0.024, 0.139], ["O", "2a", 0.4736, 0.2974, 0.2569], ["O", "2a", 0.4923, 0.177, 0.5169], ["O", "2a", 0.4995, 0.2156, 0.7582], ["O", "2a", 0.5075, 0.4554, 0.8715], ["O", "2a", 0.5255, 0.2295, 0.0093], ["O", "2a", 0.6657, 0.4941, 0.198], ["O", "2a", 0.701, 0.0626, 0.3997], ["O", "2a", 0.7662, 0.0116, 0.655], ["O", "2a", 0.8342, 0.2614, 0.586], ["O", "2a", 0.8476, 0.2537, 0.2507], ["O", "2a", 0.9531, 0.4637, 0.4218], ["O", "2a", 0.9924, 0.4659, 0.1841]], "relaxed_in": "r²SCAN", "starting_structure": "a measured one from the Crystallography Open Database"}, "ground_state": {"method": "r²SCAN", "program": "our DFT code", "energy_above_hull_meV_per_atom": 0, "magnetic_order": "none"}, "notes_on_the_results": {"notes": ["The highest energy at which Rb 4p holds most of the states is −8.17 eV, with no empty range between that and the next filled states.", "The rest of the states lies in shells that aren't named, such as most elements' outer s, or in no orbital, as between the atoms. At the conduction-band bottom it is so large that the named shells are a poor description. Most metals' empty p shells aren't projected on, so their neighbours' counts and shares take in part of that weight."]}, "run_times": {"this_property": ["Our DFT code, r²SCAN single point with density of states (48 atoms, 36 k-points, 288-point k-mesh for the density of states): 4.9 min on 16 vCPUs (AMD EPYC)."]}}